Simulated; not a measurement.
{"formula": "MgCrO4·5H2O", "space_group": "P-1", "property": "refractive index and optical absorption", "method": {"name": "r²SCAN+rVV10 by independent particles, moved to HSE06's gap, without excitons, local fields, phonons or spin–orbit coupling", "program": "dft", "known_error": "In our tests on 54 crystals with direct gaps over 1.2 eV, it missed the refractive index measured below the gap by 3% on average, while Abbe numbers were about a quarter too high, and absorption near the edge was often only half the measured."}, "notes": ["Local fields would lower the index and the absorption most for light polarised perpendicular to its chains.", "The chromate ion also absorbs light below this gap, by an excitation within the ion, so the gap is no edge of absorption. The onsets and the Abbe number are then too high, and the index too low.", "The onsets share the error of HSE06's gap. We have no test on chromates, and in our tests on 35 oxides of other early transition metals with wide gaps, HSE06 lay 1.0 eV above the measured edge of absorption on average.", "Coordinates of k are in the reciprocal axes of the conventional cell.", "The remaining notes are on the crystal's structure and ground state.", "In a chromate or an alkali metal's vanadate, the gap in r²SCAN+rVV10 can be too wide, as four were by 15 to 23% in our tests."], "values": {"refractive_index_at_long_wavelengths": 1.71, "electronic_permittivity": 2.92, "refractive_index_at_589_nm": 1.75, "refractive_index_at_589_nm_by_polarisation": {"at 27° from c": 1.73, "at 50° from a": 1.76, "at 28° from b": 1.76}, "birefringence_at_long_wavelengths": 0.023, "birefringence_at_589_nm": 0.025, "abbe_number": 23, "onset_of_direct_absorption_at_1_per_μm_eV": 4.61, "onset_above_band_gap_eV": 0.05, "onset_of_direct_absorption_at_10_per_μm_eV": 4.66, "direct_absorption_at_589_nm_per_μm": 0, "efficiency_of_an_ideal_solar_cell_0.5_μm_thick_by_direct_absorption_percent": 0.0}, "structure": {"cell": {"a": 6.11, "b": 6.273, "c": 10.49, "alpha": 76.34, "beta": 82.02, "gamma": 71}, "sites": [["Mg", "1a", 0, 0, 0], ["Mg", "1g", 0, 0.5, 0.5], ["Cr", "2i", 0.3567, 0.0278, 0.7102], ["O", "2i", 0.0316, 0.2309, 0.4176], ["O", "2i", 0.1507, 0.1919, 0.0713], ["O", "2i", 0.1753, 0.7021, 0.1235], ["O", "2i", 0.1756, 0.2865, 0.6643], ["O", "2i", 0.2775, 0.9189, 0.8611], ["O", "2i", 0.3034, 0.5393, 0.4042], ["O", "2i", 0.3461, 0.4524, 0.8669], ["O", "2i", 0.3572, 0.8589, 0.614], ["O", "2i", 0.3804, 0.9514, 0.2934], ["H", "2i", 0.1038, 0.8147, 0.5907], ["H", "2i", 0.1072, 0.6607, 0.2113], ["H", "2i", 0.1669, 0.1252, 0.3793], ["H", "2i", 0.2251, 0.2948, 0.0091], ["H", "2i", 0.2503, 0.1125, 0.1441], ["H", "2i", 0.2698, 0.4432, 0.7939], ["H", "2i", 0.3434, 0.6552, 0.1312], ["H", "2i", 0.2945, 0.6155, 0.8715], ["H", "2i", 0.3441, 0.682, 0.3698], ["H", "2i", 0.4413, 0.4075, 0.3962]], "relaxed_in": "r²SCAN+rVV10", "starting_structure": "a measured one from the Crystallography Open Database"}, "ground_state": {"method": "r²SCAN+rVV10", "program": "dft", "energy_above_hull_meV_per_atom": 0, "magnetic_order": "none"}, "notes_on_the_results": {"notes": ["Every transition is moved up by 1.23 eV, which makes the least direct gap 4.61 eV, as in HSE06. The band gap in HSE06 is 4.56 eV, and without phonons nothing is absorbed between the two.", "The transition across r²SCAN+rVV10's least direct gap, at the zone-boundary point k = (0.5, 0.5, 0.5), is weak: its Kane energy 2|p|²/m is 0.11 eV, as a mean over polarisations. No transition at that point up to 3.0 eV higher has a mean Kane energy of 1 eV. But absorption is strong just above that gap, so the transition across the least direct gap doesn't describe the edge.", "Some polarisation reaches 1 per μm at 4.61 eV, and at 4.69 eV all of them do, a spread of 0.08 eV. The first polarisation lies at 10° from a and the last nearly perpendicular to the ac plane, 88° apart.", "Up to 12 eV, the mean ε₂, smoothed, has 5 peaks, of which the lowest in energy and the most prominent are 5.4 at 4.9 eV, 2.6 at 6.6 eV, 3.0 at 7.9 eV and 4.3 at 8.6 eV."]}, "run_times": {"this_property": ["HSE06 single point with band energies (42 atoms, 18 k-points, bands at 6 k-points): 32 s on 16 vCPUs (AMD EPYC).", "r²SCAN+rVV10 single point with independent-particle optics, 2 runs (42 atoms, 60 k-points): 35 s (1 k-point for the optics, 68 empty bands) and 4.3 min (105 empty bands) on 16 vCPUs (AMD EPYC).", "Together these used 87 vCPU-minutes."]}}